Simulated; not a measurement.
{"fragment": "AlH2(Me-amd)", "formula": "AlC4H11N2", "abbreviations": {"Me-amd": "N,N'-dimethylacetamidinate, C4H9N2"}, "face": "Cu(111)", "about": "Part of a network of reactions for the thermal atomic layer deposition of Cu on itself. The slab was cut from the crystal at rev-vdW-DF2's lattice (a = 3.608 Å), and is 6.2 Å thick, with its lowest 50% of atoms held. In rev-vdW-DF2's tests of this slab with Cl, CO and an adatom, a finer k-mesh than the energies' moved an energy of adsorption by up to 0.02 eV (1.4%), a wider cell (where the site was the same) by 0.03 eV (2.2%), and more held layers by 0.04 eV (3.0%), where the percentages are of those energies' mean size.", "method": "Plane-wave PAW DFT. rev-vdW-DF2 made the structures and vibrations, from starts that learned potentials proposed, and r²SCAN+rVV10, optB88-vdW and RPBE are single points on those structures. optB88-vdW is close kin to rev-vdW-DF2, so their agreement shows little, and RPBE has no dispersion, so it binds large fragments too weakly. A star marks what is adsorbed. Each fragment is alone in its cell on a clean face, where a film that grows is crowded and rough. Energies are electronic, with no zero-point energy unless they say so. The slab is Cu64, with its lowest 32 atoms held, in a cell of 0.90 nm² by 25 Å, with a dipole correction. Its k-mesh is 2×2 shifted for structures and 4×4 shifted for energies, which are extrapolated from a Gaussian smearing of 0.2 eV. Each energy had a search for lower electronic states. rev-vdW-DF2's also tested for a magnet, and the other methods have spin only where it found one. Free molecules and solids were relaxed in rev-vdW-DF2 too, in cells and meshes of their own, and each method has one cutoff for them and the slab. Atoms count as bonded within 1.22 times the sum of their covalent radii plus 0.1 Å, and hollows of different stacking aren't told apart. Wavenumbers are with the slab held still, so by the reduced mass the stretch of a bond to one of its atoms is too low, by up to about half where that atom is much the lighter.", "search": "The learned potential PET-MAD relaxed 112 starts, which were made by docking it at random sites. It then tried 96 changes to the lowest. Another learned potential relaxed 144 more starts. DFT relaxed 5 of the proposed structures. Its state came from none of those searches' starts, but from a second search or a saddle's descent.", "known_errors": ["Against 9 binding energies of H, O and small molecules on Ru, Rh and Ir, derived from measurements, the mean absolute error was 0.33 eV (29% of the mean size) in rev-vdW-DF2, 0.49 (43%) in r²SCAN+rVV10, 0.33 (29%) in optB88-vdW and 0.29 (25%) in RPBE. In rev-vdW-DF2, all of them were too strong. RPBE's error is mostly that of NH₃ and two alkanes, which it binds too weakly or not at all. In rev-vdW-DF2, 7 differences between them of over 0.2 eV (0.61 on average) were 25% off, and 100% had the right sign. So rev-vdW-DF2 missed our pass mark (0.2 eV and 25%, with differences under 50% off and 85% right in sign). Trends between faces are barely tested. No measured case had a halogen, a precursor or a large ligand, or was on Mo or a compound.", "In all 26 whole reactions that were checked against tabulated enthalpies (of metal halides, carbonyls and RuO₄), all four methods put the way from the gaseous precursor to the film too far uphill, by a mean 1.6 to 1.9 eV a molecule (47% to 57% of the mean size). Their spread doesn't show this error, and how it's shared among the steps is unknown.", "A random 75 early fragments were searched again, about three times as hard and from another seed. In rev-vdW-DF2 that found a state over 0.1 eV lower (3% of a mean formation energy) in 6 of them, by at most 0.8 eV. The larger ones among them had had about 50 to 65 starts on PET-MAD, where later ones have 112."], "first_starts_that_became_something_else_on_PET-MAD": {"AlH(Me-amd)* + H*": 83, "Al(Me-amd)* + 2 H*": 10}, "adsorption_energy_eV": {"reaction": "AlH2(Me-amd)(g) → AlH2(Me-amd)*", "rev-vdW-DF2": -1.62, "r²SCAN+rVV10": -2.13, "optB88-vdW": -1.55, "RPBE": -0.61, "range": "1.52 eV, 103% of their mean size (0.58 eV without RPBE)", "signs": "agree"}, "formation_energy_eV": {"reaction": "Al(solid) + 4 CH4(g) + 2 NH3(g) → AlH2(Me-amd)* + 5.5 H2(g)", "rev-vdW-DF2": 2.48, "r²SCAN+rVV10": 2.63, "optB88-vdW": 2.28, "RPBE": 4.37, "range": "2.09 eV, 71% of their mean size (0.35 eV without RPBE)", "signs": "agree"}, "desorption": {"about": "Whole, by detailed balance with an ideal gas, assuming that every collision sticks with no barrier, on 15 sites a nm². It may react sooner. The adsorbate's atoms vibrate harmonically on a rigid slab, with imaginary modes and those under 50 cm⁻¹ raised to that, which understates the entropy of what is loosely bound.", "°C": [200, 300, 400], "rev-vdW-DF2_zero_point_change_on_adsorbing_eV": -0.01, "free_energy_of_adsorption_at_10_Pa_eV": {"rev-vdW-DF2": [-0.33, -0.06, 0.21], "r²SCAN+rVV10": [-0.83, -0.56, -0.3], "optB88-vdW": [-0.25, 0.02, 0.28], "RPBE": [0.69, 0.96, 1.22]}, "log10_rate_constant_per_s": {"rev-vdW-DF2": [0.4, 3.3, 5.3], "r²SCAN+rVV10": [-5.0, -1.1, 1.6], "optB88-vdW": [1.2, 4.0, 5.9], "RPBE": [11.2, 12.2, 12.9], "range": [16.2, 13.3, 11.3], "range_without_RPBE": [6.2, 5.1, 4.3]}}, "in_rev-vdW-DF2": {"bonded": "Al to 3 Cu; H to 3 Cu; H to 1 Cu", "bonds_to_the_slab_Å": {"Al1–Cu(s)": [2.38, 2.49, 2.68], "H17–Cu(s)": [1.76, 1.8, 1.8], "H18–Cu(s)": [1.66]}, "own_bonds_Å": {"Al1–N6": 1.91, "C2–N6": 1.45, "Al1–C7": 2.33, "N6–C7": 1.34, "C7–C8": 1.49, "Al1–N12": 1.92, "C7–N12": 1.34, "N12–C13": 1.45, "Al1–H17": 2.02, "Al1–H18": 1.74}, "bader_charge_e": 0.38, "bader_charges_e": {"Al1": 2.19, "C2": 0.36, "N6": -1.36, "C7": 0.97, "C8": 0.02, "N12": -1.36, "C13": 0.37}, "work_function_eV": {"clean": 5.02, "with_it": 3.23}, "d_band_centre_of_the_bonded_atoms_when_clean_eV": -2.44, "largest_move_of_a_slab_atom_Å": 0.12, "wavenumbers_cm-1": "35 38 48 51 63 89 99 113 131 163 200 241 256 277 331 355 493 559 585 589 612 759 800 934 956 1009 1065 1088 1093 1108 1127 1139 1257 1299 1348 1382 1402 1416 1428 1439 1441 1443 1445 1494 1507 2899 2901 2946 2948 2948 2997 3005 3016 3052", "poses_and_their_eV_above_it_on_the_structures_mesh": [["Al to 3 Cu; H to 3 Cu; H to 1 Cu", 0.0], ["Al to 3 Cu; N to 1 Cu (×2); H to 1 Cu", 0.45]], "structure_Å": "Al1 0.00 0.00 2.01; C2 0.68 2.56 3.78; H3 1.20 2.57 4.76; H4 1.40 2.86 3.01; H5 -0.12 3.32 3.80; N6 0.18 1.25 3.45; C7 -0.78 0.60 4.13; C8 -1.46 1.12 5.35; H9 -0.79 1.75 5.94; H10 -1.84 0.30 5.97; H11 -2.32 1.73 5.04; N12 -1.09 -0.54 3.50; C13 -2.18 -1.42 3.87; H14 -2.05 -1.83 4.88; H15 -2.20 -2.26 3.16; H16 -3.16 -0.92 3.81; H17 -1.60 0.71 1.01; H18 1.32 -1.09 1.68; Cu(s) -1.62 -0.80 0.03; Cu(s) 1.05 -0.88 0.06; Cu(s) -0.35 1.44 0.01; Cu(s) -2.92 1.43 0.02"}, "doubts": ["Some of these results are doubtful; see the notes after them."], "notes_on_the_results": {"doubts": ["In DFT 3 of its 5 starts didn't stay whole, and the lowest of those became AlH(Me-amd)* + H*, so this minimum may be a high and short-lived one, whose energy is no guide to how strongly the face binds it."]}, "run_times": ["a search for a fragment's poses with the learned potential PET-MAD (82 atoms): 1,169 s on 16 vCPUs (AMD EPYC).", "relaxations with a learned potential, and not DFT (82 atoms): 41 s on one shared H100.", "rev-vdW-DF2 relaxation of a slab, 6 runs (64 to 82 atoms): 33 to 397 s each on 16 vCPUs (AMD EPYC).", "rev-vdW-DF2 single point on a slab, with a search for lower electronic states, 3 runs (64 to 82 atoms): 22 to 373 s each on 16 vCPUs (AMD EPYC).", "r²SCAN+rVV10 single point on a slab, with a search for lower electronic states, 2 runs (64 to 82 atoms): 210 to 288 s each on 16 vCPUs (AMD EPYC).", "optB88-vdW single point on a slab, with a search for lower electronic states, 2 runs (64 to 82 atoms): 73 to 75 s each on 16 vCPUs (AMD EPYC, Intel Xeon).", "RPBE single point on a slab, with a search for lower electronic states, 2 runs (64 to 82 atoms): 50 to 56 s each on 16 vCPUs (AMD EPYC).", "rev-vdW-DF2 force constants of an adsorbate by finite differences in the DFT code, 3 runs (82 atoms): 439 to 700 s each on 16 vCPUs (AMD EPYC, Intel Xeon)."]}